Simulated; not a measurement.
{"material": "RhIn on AlN(000-1)", "family": "contacts to nitride semiconductors", "design": {"semiconductor": "AlN", "face": "(000-1)", "contact": "RhIn"}, "name": "RhIn on AlN(000-1)", "semiconductor": "AlN", "semiconductor_face": "(000-1)", "contact": "RhIn", "contact_structure": "relaxed from COD 1539275", "contact_space_group": "Pm-3m", "spin": "none, so any magnetic order is left out", "terminating_element": null, "segregated_element": null, "method": "Periodic cells of alternating semiconductor and contact, each with two interfaces and its own orientation of the contact, which takes the strain. The learned potential PET-MAD chose each cell's endings and arrangement. Our DFT code then relaxed all but the semiconductor's middle in r²SCAN (PAW, 480 eV). A barrier joins r²SCAN's Fermi level to the bulk's HSE06 band edges through the electrostatic potential in that middle, with spin–orbit coupling in the valence edge. It is the named face's, and the interface energy is the mean of that face's and the opposite one's. The interface energy is against the bulk semiconductor and the strained contact, whose strain energy is the learned potential's, at the chemical potentials given, which are in the middle of any range that is left free, and against the pure element for any added atoms. That with no reservoir has each cell at the potentials that favour it least, of those that the two crystals allow. A relaxation has settled once its forces are under 0.12 eV/Å and the next step promises under 0.03 eV, or once they are under 0.35 eV/Å and two steps have gained under 0.03 eV.", "check_against_measurements": {"summary": "This method failed its comparison with measurements on such contacts. Against published electron barriers of 13 contacts on GaN and AlN, it was 1.16 eV off (root mean square), though studies of n-type and p-type layers differ by more than that among themselves. Within one study, the difference between two contacts was 1.00 eV off, which is worse than the 0.42 eV of predicting none. AlGaN₂, BN, most compounds and interface energies are unchecked. That comparison came before the search was made to favour stoichiometric faces, and a rerun of most of its cases was still worse than predicting none. The calculated gaps of GaN and AlN are 3.15 and 5.61 eV, against a measured 3.43 (Liu et al., MRS Proceedings) and 6.02 (Physical Review B 82, 075208, 2010). So these values are this method's, and aren't known to be a real contact's.", "properties": {}}, "notes": ["on this polar face the barrier is rough, as the potential's slope in the semiconductor's middle is followed in a straight line to the face", "every interface is clean and at 0 K; the search lets the outer 3 to 4 Å of each crystal mix, which for a reactive metal can take up most or all of the contact, as that may be only 11 Å thick", "the search is short and can miss the lowest arrangement, and the barriers have no image lowering or band bending", "the k-mesh is shifted to leave out the zone's centre, so states at a band's very edge aren't sampled; a negative barrier means that the Fermi level lies in the band, and its size is rough", "VASP supplied the band edges' small steps from the k-mesh to the true extrema, and the spin–orbit shift", "in choosing the cells, any more or less N than a stoichiometric face has was priced at whichever end of the semiconductor's range of chemical potentials favours it least", "the search could add or remove outer atoms, so the element that meets the contact needn't be the one that usually ends this face"], "electron_barrier_eV": 3.69, "hole_barrier_eV": 1.92, "hse06_band_gap_eV": 5.61, "interface_energy_J_per_m2": 2.15, "interface_energy_with_no_reservoir_J_per_m2": 2.31, "values_are": "means over the cells", "cells_without_a_result": 0, "barrier_standard_error_eV": 0.19, "barrier_standard_error_is": "from the 0.27 eV by which such a contact's cells usually scatter", "chemical_potentials_against_the_elements_eV": {"Al": -1.63, "N": -1.63, "Rh": -0.52, "In": -0.52}, "cells": [{"contact_face": "(110)", "contact_strains_percent": [6.0, -5.0], "area_angstrom2": 58.5, "formula": "Al63In24N63Rh21", "electron_barrier_eV": 3.51, "hole_barrier_eV": 2.1, "interface_energy_J_per_m2": 1.94, "rough_electron_barrier_at_the_opposite_face_eV": 2.71, "k_mesh": [6, 4, 1], "largest_force_eV_per_angstrom": 0.024, "relaxation_settled": true, "thickest_mixed_layer_angstrom": 0.0, "contact_atoms": 45, "contact_atoms_over_3.6_angstrom_from_the_semiconductors": 32, "structure_from_the_learned_potential": {"lattice_angstrom": [[4.659, 2.69, 0.0], [-7.765, 8.069, 0.0], [4.007, -3.146, 36.225]], "species": ["In", "Rh", "In", "In", "In", "Rh", "Rh", "Rh", "In", "In", "In", "Rh", "Rh", "In", "Rh", "Rh", "Al", "Al", "Al", "Al", "Al", "Al", "Al", "N", "N", "N", "N", "N", "N", "N", "Al", "Al", "Al", "Al", "Al", "Al", "Al", "N", "N", "N", "N", "N", "N", "N", "Al", "Al", "Al", "Al", "Al", "Al", "Al", "N", "N", "N", "N", "N", "N", "N", "Al", "Al", "Al", "Al", "Al", "Al", "Al", "N", "N", "N", "N", "N", "N", "N", "Al", "Al", "Al", "Al", "Al", "Al", "Al", "N", "N", "N", "N", "N", "N", "N", "Al", "Al", "Al", "Al", "Al", "Al", "Al", "N", "N", "N", "N", "N", "N", "N", "Al", "Al", "Al", "Al", "Al", "Al", "Al", "N", "N", "N", "N", "N", "N", "N", "Al", "Al", "Al", "Al", "Al", "Al", "Al", "N", "N", "N", "N", "N", "N", "N", "Al", "Al", "Al", "Al", "Al", "Al", "Al", "N", "N", "N", "N", "N", "N", "N", "In", "In", "In", "In", "Rh", "Rh", "Rh", "Rh", "Rh", "In", "In", "In", "In", "In", "In", "In", "In", "Rh", "Rh", "Rh", "Rh", "In", "In", "In", "In", "Rh", "Rh", "Rh", "Rh"], "cartesian_positions_angstrom": [[-3.241, 8.046, -15.074], [-5.566, 6.698, -15.142], [-1.676, 2.673, -15.014], [1.43, 1.339, -15.036], [-0.12, 6.684, -15.012], [3.766, 2.684, -15.089], [-2.463, 5.348, -15.078], [0.657, 4.009, -15.067], [-2.383, 10.017, -12.846], [2.267, 3.43, -12.836], [-0.937, 4.608, -12.833], [-4.741, 8.742, -12.834], [-1.762, 7.363, -12.834], [-4.121, 6.079, -12.81], [1.266, 6.135, -12.611], [0.064, 1.897, -12.612], [-1.527, 2.662, -10.355], [-1.562, 8.05, -10.346], [-4.659, 8.11, -10.34], [1.454, 2.611, -10.249], [0.074, 5.42, -10.232], [-3.056, 5.343, -10.22], [-0.038, 0.068, -10.218], [-4.637, 6.276, -9.742], [-3.097, 8.994, -9.707], [3.026, 3.568, -9.683], [-1.522, 6.272, -9.673], [-0.025, 3.61, -9.665], [-3.04, 3.577, -9.623], [-6.215, 8.933, -9.612], [-4.656, 6.283, -7.788], [-3.104, 8.968, -7.775], [3.081, 3.585, -7.747], [-0.012, 3.587, -7.741], [-1.541, 6.284, -7.745], [-6.21, 8.955, -7.715], [-3.086, 3.581, -7.709], [-1.546, 8.08, -7.198], [-3.104, 5.388, -7.192], [-4.646, 8.062, -7.184], [4.642, 2.686, -7.183], [0.004, 5.382, -7.172], [1.539, 2.687, -7.168], [-1.546, 2.679, -7.157], [-4.652, 8.065, -5.27], [-3.107, 5.386, -5.27], [-1.55, 8.075, -5.276], [-1.549, 2.685, -5.252], [-0.0, 5.38, -5.26], [-0.005, -0.005, -5.268], [1.55, 2.689, -5.259], [1.553, 0.891, -4.694], [-4.658, 6.275, -4.688], [-3.104, 8.964, -4.689], [-3.105, 3.59, -4.69], [-1.554, 6.28, -4.692], [3.104, 3.582, -4.682], [-0.0, 3.588, -4.681], [1.553, 0.897, -2.781], [-4.659, 6.276, -2.781], [-3.106, 8.966, -2.781], [-3.106, 3.586, -2.781], [-1.553, 6.276, -2.781], [3.106, 3.586, -2.781], [0.0, 3.586, -2.781], [-4.659, 8.069, -2.193], [-3.106, 5.38, -2.193], [-1.553, 8.069, -2.193], [-1.553, 2.69, -2.193], [0.0, 5.38, -2.193], [0.0, 0.0, -2.193], [1.553, 2.69, -2.193], [-4.659, 8.069, -0.294], [-3.106, 5.38, -0.294], [-1.553, 8.069, -0.294], [-1.553, 2.69, -0.294], [0.0, 5.38, -0.294], [0.0, 0.0, -0.294], [1.553, 2.69, -0.294], [1.553, 0.897, 0.294], [-4.659, 6.276, 0.294], [-3.106, 8.966, 0.294], [-3.106, 3.586, 0.294], [-1.553, 6.276, 0.294], [3.106, 3.586, 0.294], [0.0, 3.586, 0.294], [1.553, 0.897, 2.193], [-4.659, 6.276, 2.193], [-3.106, 8.966, 2.193], [-3.106, 3.586, 2.193], [-1.553, 6.276, 2.193], [3.106, 3.586, 2.193], [0.0, 3.586, 2.193], [-4.659, 8.069, 2.781], [-3.106, 5.38, 2.781], [-1.553, 8.069, 2.781], [-1.553, 2.69, 2.781], [0.0, 5.38, 2.781], [0.0, 0.0, 2.781], [1.553, 2.69, 2.781], [-4.658, 8.069, 4.682], [-3.107, 5.374, 4.678], [-1.551, 8.066, 4.674], [-1.551, 2.688, 4.683], [-0.001, 5.376, 4.69], [0.0, 0.009, 4.682], [1.556, 2.694, 4.682], [1.554, 0.905, 5.269], [-4.658, 6.27, 5.266], [-3.1, 8.971, 5.249], [-3.102, 3.581, 5.278], [-1.561, 6.272, 5.271], [3.103, 3.592, 5.292], [0.0, 3.579, 5.284], [-3.092, 8.974, 7.135], [1.561, 0.913, 7.169], [-4.664, 6.263, 7.166], [-1.581, 6.271, 7.17], [-3.098, 3.58, 7.179], [0.007, 3.575, 7.188], [3.107, 3.597, 7.207], [-4.64, 8.074, 7.693], [-0.014, 5.381, 7.728], [-7.752, 8.07, 7.744], [-1.563, 8.062, 7.75], [-3.127, 5.359, 7.785], [1.561, 2.693, 7.814], [-1.544, 2.705, 7.822], [-4.613, 8.087, 9.561], [-0.035, 5.381, 9.588], [-7.704, 8.057, 9.635], [-1.562, 8.084, 9.661], [-3.189, 5.335, 9.703], [1.581, 2.666, 9.749], [-1.529, 2.741, 9.756], [-1.606, 6.252, 10.188], [-4.699, 6.319, 10.217], [-3.102, 8.97, 10.235], [3.17, 3.605, 10.246], [-6.155, 8.922, 10.238], [-3.165, 3.525, 10.313], [0.055, 3.646, 10.325], [-5.483, 7.55, 12.078], [0.85, 4.87, 12.117], [-2.089, 6.42, 12.266], [3.729, 3.412, 12.296], [-3.134, 8.917, 12.426], [-0.684, 5.532, 14.355], [2.254, 4.278, 14.362], [-3.778, 6.913, 14.437], [-7.111, 8.266, 14.453], [-3.07, 4.266, 14.393], [-0.027, 2.861, 14.415], [-4.767, 9.547, 14.484], [-1.466, 8.32, 14.493], [-2.288, 6.256, 16.663], [0.78, 4.903, 16.671], [-5.435, 7.59, 16.696], [-0.821, 0.858, 16.674], [-4.618, 4.908, 16.697], [-1.55, 3.558, 16.698], [-3.109, 8.938, 16.734], [1.516, 2.201, 16.701], [-3.096, 4.245, 18.914], [-0.008, 2.866, 18.918], [-1.538, 8.271, 18.93], [-4.674, 9.605, 18.941], [-0.762, 5.587, 18.91], [2.316, 4.214, 18.919], [-3.867, 6.929, 18.933], [-7.004, 8.256, 18.936]]}, "structure_relaxed_in_r2scan": {"lattice_angstrom": [[4.659, 2.69, 0.0], [-7.765, 8.069, 0.0], [3.996, -3.104, 36.198]], "species": ["In", "Rh", "In", "In", "In", "Rh", "Rh", "Rh", "In", "In", "In", "Rh", "Rh", "In", "Rh", "Rh", "Al", "Al", "Al", "Al", "Al", "Al", "Al", "N", "N", "N", "N", "N", "N", "N", "Al", "Al", "Al", "Al", "Al", "Al", "Al", "N", "N", "N", "N", "N", "N", "N", "Al", "Al", "Al", "Al", "Al", "Al", "Al", "N", "N", "N", "N", "N", "N", "N", "Al", "Al", "Al", "Al", "Al", "Al", "Al", "N", "N", "N", "N", "N", "N", "N", "Al", "Al", "Al", "Al", "Al", "Al", "Al", "N", "N", "N", "N", "N", "N", "N", "Al", "Al", "Al", "Al", "Al", "Al", "Al", "N", "N", "N", "N", "N", "N", "N", "Al", "Al", "Al", "Al", "Al", "Al", "Al", "N", "N", "N", "N", "N", "N", "N", "Al", "Al", "Al", "Al", "Al", "Al", "Al", "N", "N", "N", "N", "N", "N", "N", "Al", "Al", "Al", "Al", "Al", "Al", "Al", "N", "N", "N", "N", "N", "N", "N", "In", "In", "In", "In", "Rh", "Rh", "Rh", "Rh", "Rh", "In", "In", "In", "In", "In", "In", "In", "In", "Rh", "Rh", "Rh", "Rh", "In", "In", "In", "In", "Rh", "Rh", "Rh", "Rh"], "cartesian_positions_angstrom": [[-3.222, 8.006, -15.071], [-5.552, 6.667, -15.16], [-1.658, 2.637, -15.01], [1.443, 1.303, -15.045], [-0.114, 6.652, -15.023], [3.782, 2.65, -15.113], [-2.453, 5.306, -15.113], [0.677, 3.971, -15.114], [-2.378, 9.968, -12.853], [2.274, 3.385, -12.851], [-0.903, 4.578, -12.849], [-4.747, 8.699, -12.865], [-1.728, 7.329, -12.849], [-4.087, 6.039, -12.815], [1.321, 6.084, -12.662], [0.066, 1.843, -12.621], [-1.544, 2.669, -10.349], [-1.561, 8.036, -10.365], [-4.657, 8.116, -10.36], [1.452, 2.614, -10.258], [0.078, 5.42, -10.257], [-3.062, 5.34, -10.179], [-0.024, 0.072, -10.213], [-4.645, 6.28, -9.739], [-3.091, 8.994, -9.709], [3.03, 3.569, -9.681], [-1.519, 6.267, -9.662], [-0.028, 3.611, -9.662], [-3.052, 3.577, -9.594], [-6.209, 8.939, -9.605], [-4.661, 6.288, -7.8], [-3.104, 8.97, -7.79], [3.08, 3.587, -7.759], [-0.014, 3.592, -7.754], [-1.539, 6.285, -7.753], [-6.209, 8.96, -7.726], [-3.091, 3.58, -7.71], [-1.547, 8.082, -7.19], [-3.107, 5.393, -7.185], [-4.646, 8.066, -7.178], [4.642, 2.689, -7.181], [0.001, 5.382, -7.156], [1.538, 2.691, -7.163], [-1.546, 2.68, -7.15], [-4.653, 8.067, -5.274], [-3.109, 5.389, -5.273], [-1.552, 8.077, -5.279], [-1.549, 2.686, -5.256], [-0.002, 5.381, -5.258], [-0.006, -0.003, -5.273], [1.549, 2.691, -5.263], [1.552, 0.893, -4.691], [-4.66, 6.278, -4.684], [-3.105, 8.966, -4.686], [-3.105, 3.592, -4.687], [-1.555, 6.283, -4.688], [3.104, 3.583, -4.679], [-0.0, 3.589, -4.676], [1.553, 0.897, -2.781], [-4.659, 6.276, -2.781], [-3.106, 8.966, -2.781], [-3.106, 3.586, -2.781], [-1.553, 6.276, -2.781], [3.106, 3.586, -2.781], [0.0, 3.586, -2.781], [-4.659, 8.069, -2.193], [-3.106, 5.38, -2.193], [-1.553, 8.069, -2.193], [-1.553, 2.69, -2.193], [0.0, 5.38, -2.193], [0.0, 0.0, -2.193], [1.553, 2.69, -2.193], [-4.659, 8.069, -0.294], [-3.106, 5.38, -0.294], [-1.553, 8.069, -0.294], [-1.553, 2.69, -0.294], [0.0, 5.38, -0.294], [0.0, 0.0, -0.294], [1.553, 2.69, -0.294], [1.553, 0.897, 0.294], [-4.659, 6.276, 0.294], [-3.106, 8.966, 0.294], [-3.106, 3.586, 0.294], [-1.553, 6.276, 0.294], [3.106, 3.586, 0.294], [0.0, 3.586, 0.294], [1.553, 0.897, 2.193], [-4.659, 6.276, 2.193], [-3.106, 8.966, 2.193], [-3.106, 3.586, 2.193], [-1.553, 6.276, 2.193], [3.106, 3.586, 2.193], [0.0, 3.586, 2.193], [-4.659, 8.069, 2.781], [-3.106, 5.38, 2.781], [-1.553, 8.069, 2.781], [-1.553, 2.69, 2.781], [0.0, 5.38, 2.781], [0.0, 0.0, 2.781], [1.553, 2.69, 2.781], [-4.659, 8.069, 4.685], [-3.109, 5.373, 4.679], [-1.552, 8.065, 4.677], [-1.551, 2.688, 4.686], [-0.002, 5.375, 4.692], [-0.001, 0.009, 4.685], [1.556, 2.695, 4.684], [1.553, 0.906, 5.263], [-4.658, 6.269, 5.258], [-3.1, 8.971, 5.244], [-3.102, 3.58, 5.275], [-1.562, 6.271, 5.265], [3.102, 3.593, 5.288], [0.001, 3.58, 5.281], [-3.093, 8.973, 7.135], [1.56, 0.914, 7.166], [-4.664, 6.262, 7.16], [-1.581, 6.27, 7.167], [-3.1, 3.579, 7.18], [0.005, 3.573, 7.19], [3.106, 3.598, 7.205], [-4.644, 8.071, 7.68], [-0.016, 5.38, 7.724], [-7.753, 8.072, 7.73], [-1.56, 8.061, 7.736], [-3.126, 5.358, 7.776], [1.56, 2.694, 7.806], [-1.546, 2.704, 7.818], [-4.613, 8.086, 9.553], [-0.042, 5.383, 9.588], [-7.704, 8.052, 9.625], [-1.57, 8.084, 9.651], [-3.194, 5.338, 9.698], [1.581, 2.665, 9.749], [-1.53, 2.74, 9.759], [-1.614, 6.257, 10.181], [-4.706, 6.321, 10.21], [-3.105, 8.97, 10.193], [3.174, 3.602, 10.238], [-6.158, 8.917, 10.227], [-3.167, 3.526, 10.306], [0.056, 3.648, 10.323], [-5.486, 7.551, 12.072], [0.843, 4.885, 12.12], [-2.102, 6.423, 12.266], [3.741, 3.416, 12.295], [-3.135, 8.921, 12.414], [-0.671, 5.547, 14.359], [2.252, 4.272, 14.363], [-3.785, 6.893, 14.437], [-7.097, 8.298, 14.459], [-3.053, 4.268, 14.372], [-0.032, 2.87, 14.389], [-4.748, 9.554, 14.472], [-1.479, 8.325, 14.476], [-2.284, 6.261, 16.646], [0.784, 4.908, 16.656], [-5.433, 7.593, 16.662], [-0.818, 0.863, 16.658], [-4.608, 4.906, 16.663], [-1.546, 3.563, 16.674], [-3.108, 8.942, 16.704], [1.512, 2.215, 16.669], [-3.096, 4.249, 18.884], [-0.007, 2.872, 18.888], [-1.529, 8.274, 18.888], [-4.674, 9.608, 18.898], [-0.759, 5.589, 18.88], [2.317, 4.221, 18.889], [-3.864, 6.935, 18.894], [-7.001, 8.258, 18.899]]}}, {"contact_face": "(111)", "contact_strains_percent": [2.8, 2.8], "area_angstrom2": 75.2, "formula": "Al81In28N81Rh26", "electron_barrier_eV": 3.87, "hole_barrier_eV": 1.74, "interface_energy_J_per_m2": 2.35, "rough_electron_barrier_at_the_opposite_face_eV": 2.45, "k_mesh": [4, 4, 1], "largest_force_eV_per_angstrom": 0.026, "relaxation_settled": true, "thickest_mixed_layer_angstrom": 0.0, "contact_atoms": 54, "contact_atoms_over_3.6_angstrom_from_the_semiconductors": 38, "structure_from_the_learned_potential": {"lattice_angstrom": [[9.318, 0.0, 0.0], [4.659, 8.069, 0.0], [-5.775, -3.325, 35.804]], "species": ["In", "In", "In", "In", "Rh", "Rh", "Rh", "In", "In", "In", "In", "Rh", "Rh", "Rh", "Rh", "Al", "Al", "Al", "Al", "Al", "Al", "Al", "Al", "Al", "N", "N", "N", "N", "N", "N", "N", "N", "N", "Al", "Al", "Al", "Al", "Al", "Al", "Al", "Al", "Al", "N", "N", "N", "N", "N", "N", "N", "N", "N", "Al", "Al", "Al", "Al", "Al", "Al", "Al", "Al", "Al", "N", "N", "N", "N", "N", "N", "N", "N", "N", "Al", "Al", "Al", "Al", "Al", "Al", "Al", "Al", "Al", "N", "N", "N", "N", "N", "N", "N", "N", "N", "Al", "Al", "Al", "Al", "Al", "Al", "Al", "Al", "Al", "N", "N", "N", "N", "N", "N", "N", "N", "N", "Al", "Al", "Al", "Al", "Al", "Al", "Al", "Al", "Al", "N", "N", "N", "N", "N", "N", "N", "N", "N", "Al", "Al", "Al", "Al", "Al", "Al", "Al", "Al", "Al", "N", "N", "N", "N", "N", "N", "N", "N", "N", "Al", "Al", "Al", "Al", "Al", "Al", "Al", "Al", "Al", "N", "N", "N", "N", "N", "N", "N", "N", "N", "Al", "Al", "Al", "Al", "Al", "Al", "Al", "Al", "Al", "N", "N", "N", "N", "N", "N", "N", "N", "N", "In", "In", "In", "In", "Rh", "Rh", "Rh", "In", "In", "In", "In", "Rh", "Rh", "Rh", "Rh", "In", "In", "In", "In", "Rh", "Rh", "Rh", "Rh", "In", "In", "In", "In", "Rh", "Rh", "Rh", "Rh", "In", "In", "In", "In", "Rh", "Rh", "Rh", "Rh"], "cartesian_positions_angstrom": [[2.739, 1.581, -14.826], [7.396, 1.616, -14.716], [5.096, 5.599, -14.713], [9.604, 5.547, -14.49], [0.41, 0.239, -13.803], [5.066, 0.245, -13.777], [2.746, 4.267, -13.778], [11.857, 6.848, -12.93], [5.208, 3.013, -12.876], [9.812, 2.825, -12.839], [7.351, 7.086, -12.839], [7.639, 4.414, -12.488], [2.909, 1.678, -12.227], [7.512, 1.271, -12.138], [4.854, 5.881, -12.135], [4.661, 8.068, -10.408], [9.207, 5.316, -10.379], [6.32, 5.306, -10.287], [7.756, 2.816, -10.284], [3.13, 5.347, -10.273], [6.196, 0.039, -10.274], [1.605, 2.651, -10.168], [3.1, 0.064, -10.17], [4.615, 2.664, -10.163], [10.83, 6.254, -9.844], [7.783, 0.919, -9.743], [4.689, 6.277, -9.742], [9.363, 3.581, -9.645], [7.783, 6.318, -9.645], [1.497, 0.863, -9.629], [3.102, 3.608, -9.599], [4.677, 0.882, -9.599], [6.178, 3.565, -9.59], [10.856, 6.269, -7.815], [7.773, 0.906, -7.787], [4.672, 6.278, -7.787], [7.77, 6.281, -7.737], [9.325, 3.589, -7.736], [1.531, 0.884, -7.714], [6.209, 3.585, -7.705], [3.105, 3.593, -7.694], [4.664, 0.892, -7.694], [12.42, 5.402, -7.212], [10.889, 8.054, -7.211], [9.327, 5.385, -7.186], [13.958, 8.058, -7.188], [6.211, 5.389, -7.176], [7.773, 2.683, -7.176], [1.551, 2.683, -7.164], [3.1, 0.002, -7.163], [4.656, 2.688, -7.146], [-0.008, -0.005, -5.268], [10.868, 2.688, -5.254], [12.422, 5.391, -5.277], [7.762, 8.067, -5.254], [4.66, 2.69, -5.244], [6.211, 5.384, -5.262], [10.881, 8.062, -5.277], [7.769, 2.686, -5.262], [9.323, 5.382, -5.267], [7.763, 0.894, -4.689], [9.317, 3.588, -4.689], [10.872, 6.277, -4.691], [1.547, 0.893, -4.689], [3.104, 3.594, -4.694], [4.656, 6.275, -4.689], [4.665, 0.89, -4.694], [6.216, 3.588, -4.69], [7.767, 6.274, -4.689], [7.765, 0.897, -2.781], [9.318, 3.586, -2.781], [10.871, 6.276, -2.781], [1.553, 0.897, -2.781], [3.106, 3.586, -2.781], [4.659, 6.276, -2.781], [4.659, 0.897, -2.781], [6.212, 3.586, -2.781], [7.765, 6.276, -2.781], [0.0, 0.0, -2.193], [10.871, 2.69, -2.193], [12.424, 5.38, -2.193], [7.765, 8.069, -2.193], [4.659, 2.69, -2.193], [6.212, 5.38, -2.193], [10.871, 8.069, -2.193], [7.765, 2.69, -2.193], [9.318, 5.38, -2.193], [0.0, 0.0, -0.294], [10.871, 2.69, -0.294], [12.424, 5.38, -0.294], [7.765, 8.069, -0.294], [4.659, 2.69, -0.294], [6.212, 5.38, -0.294], [10.871, 8.069, -0.294], [7.765, 2.69, -0.294], [9.318, 5.38, -0.294], [7.765, 0.897, 0.294], [9.318, 3.586, 0.294], [10.871, 6.276, 0.294], [1.553, 0.897, 0.294], [3.106, 3.586, 0.294], [4.659, 6.276, 0.294], [4.659, 0.897, 0.294], [6.212, 3.586, 0.294], [7.765, 6.276, 0.294], [7.765, 0.897, 2.193], [9.318, 3.586, 2.193], [10.871, 6.276, 2.193], [1.553, 0.897, 2.193], [3.106, 3.586, 2.193], [4.659, 6.276, 2.193], [4.659, 0.897, 2.193], [6.212, 3.586, 2.193], [7.765, 6.276, 2.193], [0.0, 0.0, 2.781], [10.871, 2.69, 2.781], [12.424, 5.38, 2.781], [7.765, 8.069, 2.781], [4.659, 2.69, 2.781], [6.212, 5.38, 2.781], [10.871, 8.069, 2.781], [7.765, 2.69, 2.781], [9.318, 5.38, 2.781], [-0.003, -0.003, 4.687], [10.873, 2.697, 4.686], [12.424, 5.38, 4.68], [7.772, 8.067, 4.686], [4.667, 2.694, 4.687], [6.213, 5.37, 4.686], [10.871, 8.068, 4.68], [7.758, 2.694, 4.686], [9.32, 5.38, 4.68], [7.754, 0.902, 5.265], [9.309, 3.593, 5.267], [10.872, 6.276, 5.286], [1.556, 0.897, 5.23], [3.117, 3.593, 5.271], [4.658, 6.263, 5.266], [4.671, 0.902, 5.271], [6.211, 3.585, 5.311], [7.766, 6.264, 5.267], [1.558, 0.899, 7.116], [4.653, 6.258, 7.166], [7.747, 0.9, 7.166], [7.772, 6.259, 7.167], [9.307, 3.601, 7.167], [4.678, 0.902, 7.174], [3.12, 3.601, 7.174], [10.874, 6.278, 7.197], [6.209, 3.584, 7.24], [13.971, 8.065, 7.64], [7.776, 8.062, 7.656], [10.871, 2.702, 7.656], [6.213, 5.394, 7.802], [6.214, -0.005, 7.807], [12.421, 5.383, 7.807], [7.778, 2.683, 7.802], [9.324, 5.382, 7.803], [4.644, 2.681, 7.822], [0.059, 0.032, 9.495], [3.057, 0.029, 9.517], [1.556, 2.63, 9.517], [6.209, 5.452, 9.727], [7.829, 2.648, 9.727], [10.879, 8.059, 9.743], [12.42, 5.389, 9.744], [9.327, 5.383, 9.732], [4.591, 2.649, 9.76], [1.556, 0.897, 10.033], [6.208, 3.582, 10.189], [4.64, 6.357, 10.24], [7.827, 0.837, 10.24], [3.024, 3.579, 10.268], [4.613, 0.828, 10.268], [7.792, 6.341, 10.255], [9.39, 3.574, 10.255], [10.869, 6.274, 10.415], [8.667, 7.554, 11.978], [10.876, 3.727, 11.978], [13.204, 7.626, 11.991], [6.381, 3.684, 12.248], [10.951, 6.324, 12.881], [8.602, 2.284, 13.149], [6.281, 6.309, 13.145], [1.616, 0.934, 13.757], [6.306, 0.911, 13.831], [3.94, 5.011, 13.832], [8.636, 4.988, 13.87], [8.618, 7.72, 14.662], [10.992, 3.604, 14.666], [13.28, 7.669, 14.73], [6.237, 3.603, 14.811], [3.938, 2.278, 15.598], [6.291, 6.318, 15.723], [8.614, 2.295, 15.726], [10.933, 6.316, 15.598], [8.607, 4.974, 16.622], [6.253, 0.96, 16.59], [3.954, 4.942, 16.59], [1.64, 0.95, 16.56], [10.948, 3.632, 17.455], [13.262, 7.664, 17.456], [6.266, 3.624, 17.504], [8.614, 7.674, 17.454], [6.282, 6.34, 18.411], [3.921, 2.27, 18.452], [10.951, 6.329, 18.287], [8.625, 2.281, 18.413], [8.609, 4.979, 19.323], [6.265, 0.955, 19.325], [3.951, 4.961, 19.325], [1.619, 0.944, 19.353], [13.267, 7.669, 20.166], [10.968, 3.626, 20.19], [8.618, 7.698, 20.189], [6.25, 3.618, 20.173]]}, "structure_relaxed_in_r2scan": {"lattice_angstrom": [[9.318, 0.0, 0.0], [4.659, 8.069, 0.0], [-5.771, -3.331, 35.798]], "species": ["In", "In", "In", "In", "Rh", "Rh", "Rh", "In", "In", "In", "In", "Rh", "Rh", "Rh", "Rh", "Al", "Al", "Al", "Al", "Al", "Al", "Al", "Al", "Al", "N", "N", "N", "N", "N", "N", "N", "N", "N", "Al", "Al", "Al", "Al", "Al", "Al", "Al", "Al", "Al", "N", "N", "N", "N", "N", "N", "N", "N", "N", "Al", "Al", "Al", "Al", "Al", "Al", "Al", "Al", "Al", "N", "N", "N", "N", "N", "N", "N", "N", "N", "Al", "Al", "Al", "Al", "Al", "Al", "Al", "Al", "Al", "N", "N", "N", "N", "N", "N", "N", "N", "N", "Al", "Al", "Al", "Al", "Al", "Al", "Al", "Al", "Al", "N", "N", "N", "N", "N", "N", "N", "N", "N", "Al", "Al", "Al", "Al", "Al", "Al", "Al", "Al", "Al", "N", "N", "N", "N", "N", "N", "N", "N", "N", "Al", "Al", "Al", "Al", "Al", "Al", "Al", "Al", "Al", "N", "N", "N", "N", "N", "N", "N", "N", "N", "Al", "Al", "Al", "Al", "Al", "Al", "Al", "Al", "Al", "N", "N", "N", "N", "N", "N", "N", "N", "N", "Al", "Al", "Al", "Al", "Al", "Al", "Al", "Al", "Al", "N", "N", "N", "N", "N", "N", "N", "N", "N", "In", "In", "In", "In", "Rh", "Rh", "Rh", "In", "In", "In", "In", "Rh", "Rh", "Rh", "Rh", "In", "In", "In", "In", "Rh", "Rh", "Rh", "Rh", "In", "In", "In", "In", "Rh", "Rh", "Rh", "Rh", "In", "In", "In", "In", "Rh", "Rh", "Rh", "Rh"], "cartesian_positions_angstrom": [[2.753, 1.592, -14.86], [7.376, 1.626, -14.709], [5.094, 5.578, -14.707], [9.583, 5.535, -14.47], [0.426, 0.249, -13.824], [5.036, 0.197, -13.797], [2.688, 4.267, -13.797], [11.884, 6.864, -12.948], [5.219, 3.017, -12.903], [9.794, 2.802, -12.841], [7.322, 7.084, -12.842], [7.697, 4.445, -12.494], [2.924, 1.689, -12.274], [7.449, 1.281, -12.148], [4.832, 5.819, -12.145], [4.664, 8.072, -10.365], [9.2, 5.312, -10.386], [6.322, 5.316, -10.301], [7.765, 2.817, -10.3], [3.131, 5.339, -10.294], [6.189, 0.043, -10.294], [1.616, 2.641, -10.198], [3.095, 0.08, -10.198], [4.624, 2.669, -10.19], [10.833, 6.255, -9.848], [7.779, 0.914, -9.726], [4.681, 6.279, -9.726], [9.371, 3.576, -9.646], [7.783, 6.328, -9.646], [1.5, 0.866, -9.601], [3.107, 3.604, -9.599], [4.675, 0.889, -9.599], [6.187, 3.572, -9.596], [10.857, 6.268, -7.841], [7.77, 0.904, -7.792], [4.668, 6.277, -7.792], [7.771, 6.287, -7.751], [9.33, 3.586, -7.751], [1.533, 0.885, -7.715], [6.211, 3.586, -7.722], [3.106, 3.591, -7.712], [4.663, 0.894, -7.712], [12.416, 5.401, -7.204], [10.885, 8.052, -7.204], [9.327, 5.385, -7.186], [13.956, 8.057, -7.175], [6.212, 5.39, -7.172], [7.774, 2.684, -7.172], [1.554, 2.685, -7.152], [3.102, 0.004, -7.152], [4.658, 2.689, -7.144], [-0.01, -0.006, -5.268], [10.869, 2.69, -5.255], [12.42, 5.391, -5.282], [7.764, 8.068, -5.255], [4.66, 2.691, -5.25], [6.211, 5.384, -5.266], [10.879, 8.06, -5.282], [7.769, 2.687, -5.267], [9.323, 5.383, -5.275], [7.762, 0.895, -4.686], [9.317, 3.59, -4.686], [10.871, 6.277, -4.687], [1.547, 0.893, -4.684], [3.105, 3.595, -4.689], [4.656, 6.274, -4.686], [4.666, 0.892, -4.689], [6.216, 3.589, -4.686], [7.768, 6.274, -4.686], [7.765, 0.897, -2.781], [9.318, 3.586, -2.781], [10.871, 6.276, -2.781], [1.553, 0.897, -2.781], [3.106, 3.586, -2.781], [4.659, 6.276, -2.781], [4.659, 0.897, -2.781], [6.212, 3.586, -2.781], [7.765, 6.276, -2.781], [0.0, 0.0, -2.193], [10.871, 2.69, -2.193], [12.424, 5.38, -2.193], [7.765, 8.069, -2.193], [4.659, 2.69, -2.193], [6.212, 5.38, -2.193], [10.871, 8.069, -2.193], [7.765, 2.69, -2.193], [9.318, 5.38, -2.193], [0.0, 0.0, -0.294], [10.871, 2.69, -0.294], [12.424, 5.38, -0.294], [7.765, 8.069, -0.294], [4.659, 2.69, -0.294], [6.212, 5.38, -0.294], [10.871, 8.069, -0.294], [7.765, 2.69, -0.294], [9.318, 5.38, -0.294], [7.765, 0.897, 0.294], [9.318, 3.586, 0.294], [10.871, 6.276, 0.294], [1.553, 0.897, 0.294], [3.106, 3.586, 0.294], [4.659, 6.276, 0.294], [4.659, 0.897, 0.294], [6.212, 3.586, 0.294], [7.765, 6.276, 0.294], [7.765, 0.897, 2.193], [9.318, 3.586, 2.193], [10.871, 6.276, 2.193], [1.553, 0.897, 2.193], [3.106, 3.586, 2.193], [4.659, 6.276, 2.193], [4.659, 0.897, 2.193], [6.212, 3.586, 2.193], [7.765, 6.276, 2.193], [0.0, 0.0, 2.781], [10.871, 2.69, 2.781], [12.424, 5.38, 2.781], [7.765, 8.069, 2.781], [4.659, 2.69, 2.781], [6.212, 5.38, 2.781], [10.871, 8.069, 2.781], [7.765, 2.69, 2.781], [9.318, 5.38, 2.781], [-0.005, -0.003, 4.689], [10.871, 2.696, 4.687], [12.423, 5.378, 4.682], [7.77, 8.067, 4.687], [4.665, 2.694, 4.688], [6.21, 5.37, 4.688], [10.869, 8.07, 4.682], [7.756, 2.693, 4.688], [9.318, 5.38, 4.683], [7.753, 0.902, 5.262], [9.307, 3.591, 5.262], [10.871, 6.277, 5.277], [1.555, 0.898, 5.224], [3.116, 3.591, 5.268], [4.657, 6.264, 5.262], [4.668, 0.904, 5.268], [6.21, 3.585, 5.309], [7.763, 6.265, 5.262], [1.557, 0.899, 7.112], [4.652, 6.258, 7.165], [7.745, 0.9, 7.166], [7.766, 6.262, 7.166], [9.306, 3.596, 7.166], [4.673, 0.902, 7.175], [3.117, 3.597, 7.175], [10.871, 6.277, 7.188], [6.206, 3.583, 7.243], [13.972, 8.067, 7.631], [7.771, 8.066, 7.657], [10.87, 2.697, 7.657], [6.21, 5.393, 7.798], [6.21, -0.006, 7.792], [12.417, 5.381, 7.792], [7.775, 2.682, 7.799], [9.32, 5.381, 7.778], [4.642, 2.68, 7.827], [0.054, 0.031, 9.487], [3.053, 0.031, 9.524], [1.553, 2.629, 9.525], [6.203, 5.455, 9.729], [7.825, 2.645, 9.73], [10.873, 8.057, 9.73], [12.414, 5.388, 9.73], [9.321, 5.382, 9.7], [4.588, 2.65, 9.776], [1.549, 0.895, 10.05], [6.209, 3.585, 10.197], [4.628, 6.36, 10.227], [7.822, 0.829, 10.227], [3.018, 3.582, 10.278], [4.61, 0.823, 10.277], [7.793, 6.34, 10.236], [9.386, 3.58, 10.236], [10.859, 6.27, 10.37], [8.69, 7.51, 11.976], [10.848, 3.774, 11.976], [13.204, 7.625, 11.984], [6.428, 3.713, 12.258], [10.975, 6.338, 12.926], [8.614, 2.306, 13.169], [6.302, 6.31, 13.169], [1.62, 0.937, 13.739], [6.315, 0.932, 13.828], [3.963, 5.006, 13.828], [8.65, 4.996, 13.907], [8.628, 7.737, 14.687], [11.012, 3.607, 14.687], [13.275, 7.667, 14.731], [6.253, 3.612, 14.821], [3.951, 2.284, 15.573], [6.305, 6.325, 15.731], [8.628, 2.302, 15.731], [10.938, 6.318, 15.593], [8.614, 4.977, 16.622], [6.261, 0.969, 16.576], [3.967, 4.942, 16.577], [1.649, 0.955, 16.548], [10.96, 3.64, 17.448], [13.277, 7.668, 17.438], [6.274, 3.626, 17.5], [8.63, 7.676, 17.448], [6.293, 6.341, 18.4], [3.926, 2.27, 18.42], [10.971, 6.337, 18.256], [8.635, 2.285, 18.401], [8.614, 4.977, 19.309], [6.271, 0.955, 19.317], [3.959, 4.958, 19.317], [1.624, 0.941, 19.358], [13.278, 7.67, 20.116], [10.957, 3.624, 20.156], [8.615, 7.682, 20.156], [6.264, 3.62, 20.165]]}}], "notes_on_the_results": {"notes": ["the search could add or remove atoms at the chemical potentials given, as if from a reservoir, and the interface energy includes what that gained; had the two crystals been their only source, with pure elements left over, the same cells would give 2.31 J/m², or less if those elements reacted in turn"]}, "run_times": ["structure search with the learned potential PET-MAD, 3 runs (169 to 216 atoms): 670 to 1,239 s each on 16 vCPUs (AMD EPYC).", "r²SCAN relaxation in our DFT code, 2 runs (171 to 216 atoms): 334 to 438 s each on 16 vCPUs (Intel Xeon).", "r²SCAN single point in our DFT code (171 atoms): 1,407 s on 16 vCPUs (Intel Xeon).", "r²SCAN single point in our DFT code (216 atoms): 292 s on 16 vCPUs (Intel Xeon)."]}